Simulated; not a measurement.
{"film": "amorphous In–Ga–Zn oxide (In:Ga:Zn = 4:1:1)", "defect": "an oxygen vacancy", "method": "Plane-wave PAW DFT in VASP 6.6.1, with the potentials In_d, Ga_d_GW, Zn, O and H, at 450 eV, in a periodic amorphous cell of about 72 metal atoms, made self-consistent at the one k-point (¼, ¼, ¼). Each run begins with a rough one in PBEsol, which in a charged cell gives a BRMIX warning, as it starts from neutral atoms. Every run is a single point at a structure that r²SCAN relaxed in our DFT code, in a cell that a learned potential had quenched. A defect's structure is a minimum from a search about one site. It needn't be the lowest there, nor its charge the stable one. The cell has one defect for about 100 O, and a uniform background cancels any charge. Its O are matched to the perfect film's by the least movement, which also names any vacant site, and a distance from the defect is from the nearest of that site and its H. r²SCAN and LAK are meta-GGAs, and HSE06 is a screened hybrid. A shift is a core electron's binding energy, as XPS sees it, less its element's mean in the perfect cell. An initial-state shift has no hole, and is that of the depth of r²SCAN's 1s level, for the metals too. A shift with the hole comes from the cost in total energy of taking an electron from one atom's O 1s, In 3d, Ga 2p or Zn 2p shell and out of the cell, while the valence electrons relax, without spin, and the atoms and the other core electrons are held. That cost less the 1s level's depth is set against its mean over eight O, or two atoms of that metal, drawn at random from the perfect cell, and the difference is added to the initial-state shift. A defect's cell is aligned with the perfect one on the levels of the half of the atoms that lie furthest from the defect. The atoms described are any hydroxyl's O, the nearest metal to any H on metal and, where electrons are trapped, the nearby metal or pair of metals whose spheres gain most s electrons in r²SCAN. Beside an H, those must also match the metals that hold the electrons in our DFT code. If that leaves no O or no metal, the most changed one is added, which is that within 4 Å whose 1s level the defect moves most, up or down. In, Ga and Zn count as bonded to O within 2.65, 2.35 and 2.5 Å, and to H within 2.45, 2.2 and 2.25, and H to O within 1.3.", "film's_making": "The film is modelled by 7 cubic, periodic and stoichiometric cells of 174 atoms, with no surface and no hydrogen of their own. A learned potential cooled each from a melt, at 10 K/ps from 1,900 to 700 K, at no pressure. 1 more of this film's cells was dropped for beginning to crystallise. r²SCAN relaxed the cells to zero pressure, though a cube keeps a shear stress of about 1 GPa, and aged them: it put a vacancy (neutral, and +2) or a proton at each O, or a hydride beside each metal atom, relaxed, undid that and relaxed again, and kept any form that was over 0.04 eV lower with no O–O or metal–metal bond. A wider search can still find lower ones. A sputtered or ALD film isn't made so, and its structure may differ.", "known_errors": "An initial-state shift can have the wrong sign beside a defect: in our first 450 or so defects, r²SCAN's hole added 0.4 to 1.0 eV at a hydroxyl, and took 0.3 to 1.0 eV from a metal with trapped electrons, 0.2 ± 0.1 from a hydride's metal and 0.1 ± 0.2 from an O beside a vacancy. Beside a charged defect that was alone, with no free carriers, the shifts would be roughly 0.2 eV higher for each positive charge and lower for each negative one, which can be 100% of them, and that isn't added. The few drawn atoms leave the zero of the shifts with a hole unsure by about 0.04 eV, or 8% of a shift of 0.5 eV. In five defects' cells, a cutoff of 600 eV or four k-points moved r²SCAN's shifts by at most 0.01 eV, or 2% of their mean size. Between gases, such shifts were within about 5% of those of PySCF with all electrons, though each metal had only two or three gases. No larger cell was tried, and no second code has repeated a film.", "lab_check": "Against hydroxyls' measured O 1s shifts in eight crystalline hydroxides and oxyhydroxides, r²SCAN's were 14% (0.16 eV) off on average, mostly too small, which passes our bar of 25%. LAK's and HSE06's were 12% off. In amorphous InGaZnO₄, ZnGa₂O₄ and ZnAl₂O₄, seven separations of O 1s from a metal's line, less the same in that metal's own oxide, were 92% (0.23 eV) off in r²SCAN, which misses that bar, though the sources themselves scatter by 0.1 to 0.3 eV. The shifts of metal–metal bonds in GaSe and InSe had the right sign and were 33% too small, but are too few for a test. No shift at a vacancy or a hydride was checked.", "series": "XPS shifts: oxygen vacancies in amorphous In–Ga–Zn oxide (In:Ga:Zn = 4:1:1)", "cell": {"name": "cell 2, site 136", "atoms_with_no_defect": "In48 Ga12 Zn12 O102", "side_Å": 13.23, "film's_density_g/cm³": 6.37}, "charge": "0", "metals_about_the_vacant_site_in_the_perfect_film": "In4", "atoms_within_4_Å_of_the_defect_or_described_below,_by_their_numbers_in_this_cell,_xyz_in_Å": "the vacant site: 0.00 0.00 0.00; In 8: -0.11 -0.37 1.65; In 31: -1.10 -1.15 -1.05; O 126: 1.53 1.02 1.25; In 35: 0.62 2.25 -0.30; O 114: 1.40 -1.73 1.10; O 135: -1.18 2.20 0.80; In 27: 2.70 -0.26 -0.12; O 162: 1.98 1.15 -1.61; O 131: -2.49 0.39 -1.61; O 138: 0.05 -0.62 -2.96; O 156: -0.02 -3.07 -1.28; In 30: -2.95 1.87 -0.30; In 41: 0.33 1.36 -3.34; O 98: -0.21 2.95 -2.10; O 140: -2.79 -2.12 1.08; O 110: -0.97 -1.02 3.41; O 99: 2.83 -1.79 -1.64; Zn 68: 1.17 -2.35 -2.75; In 44: 0.81 -3.70 0.54", "about_this_form": ["In r²SCAN this form's highest filled level lies 0.3 to 0.7 eV under the conduction edge. "], "atoms": [{"line": "O 1s of atom 135", "is": "the most changed O within 4 Å", "neighbours_(and_how_many_O_each_metal_has)": "Ga at 1.88 Å (4 O), In at 2.10 Å (5 O), In at 2.11 Å (4 O)", "from_the_defect_Å": 2.62, "in_the_perfect_film": "Ga at 1.82 Å (4 O), In at 2.06 Å (4 O), In at 2.08 Å (6 O)", "moved_from_there_Å": 0.15, "initial-state_shift_in_r²SCAN_eV": 0.61, "of_which_the_change_from_the_perfect_film_eV": 0.65, "shift_with_the_hole_eV": {"r²SCAN": 0.47, "LAK": 0.46, "HSE06": 0.49}}, {"line": "In 3d of atom 8", "is": "a metal with a share of the trapped electrons", "neighbours": "O at 2.07, 2.10 and 2.19 Å; nearest metal In at 2.98 Å", "from_the_defect_Å": 1.69, "in_the_perfect_film": "O at 2.12, 2.13, 2.15, 2.16, 2.23 and 2.46 Å; nearest metal Zn at 3.09 Å", "moved_from_there_Å": 0.91, "s_electrons_gained_in_r²SCAN": 0.14, "initial-state_shift_in_r²SCAN_eV": 0.67, "of_which_the_change_from_the_perfect_film_eV": 0.71, "shift_with_the_hole_eV": {"r²SCAN": 0.03, "LAK": 0.0, "HSE06": 0.03}}, {"line": "In 3d of atom 31", "is": "a metal with a share of the trapped electrons", "neighbours": "O at 2.15, 2.15, 2.22 and 2.30 Å; nearest metal In at 2.98 Å", "from_the_defect_Å": 1.91, "in_the_perfect_film": "O at 2.05, 2.13, 2.14, 2.14, 2.29 and 2.63 Å; nearest metal Ga at 3.08 Å", "moved_from_there_Å": 0.17, "s_electrons_gained_in_r²SCAN": 0.1, "initial-state_shift_in_r²SCAN_eV": 0.41, "of_which_the_change_from_the_perfect_film_eV": 0.55, "shift_with_the_hole_eV": {"r²SCAN": -0.24, "LAK": -0.26, "HSE06": -0.28}}], "other_atoms_within_4_Å": {"columns": "the atom (and its neighbours), its distance from the defect in Å, its initial-state shift in r²SCAN, and the change in that from the perfect film, in eV", "rows": ["O 126 (In4) 2.22 0.47 0.60", "In 35 (5 O, was 6 O) 2.35 0.20 0.62", "O 114 (In4) 2.49 0.04 0.21", "In 27 (6 O) 2.71 0.47 0.34", "O 162 (In3Ga) 2.79 0.62 0.29", "O 131 (In2Ga) 2.99 -0.02 0.00", "O 138 (In2Zn2) 3.03 0.25 0.20", "O 156 (In3Zn) 3.33 0.16 0.03", "In 30 (4 O) 3.51 -0.12 0.15", "In 41 (5 O) 3.63 0.51 0.13", "O 98 (In3) 3.63 0.52 0.29", "O 140 (In3, was In4) 3.67 -0.09 -0.18", "O 110 (In3Zn) 3.69 0.07 0.26", "O 99 (In2GaZn) 3.73 0.20 0.07", "Zn 68 (5 O, was 6 O) 3.80 -0.07 0.21", "In 44 (5 O) 3.82 -0.01 0.01"]}, "initial-state_shifts_in_r²SCAN_of_the_cell's_101_O": {"mean_change_from_the_perfect_film_of_the_11_within_4_Å_eV": 0.22, "greatest_eV": {"here": 0.95, "at_the_same_sites_in_the_perfect_film": 0.87}, "number_over_+0.8_eV": {"here": 1, "at_the_same_sites_in_the_perfect_film": 1}}, "mean_seconds_for_one_hole_on_16_vCPUs,_with_the_last_two_starting_from_r²SCAN's_orbitals": {"the start in PBEsol": 183, "r²SCAN": 301, "LAK": 421, "HSE06": 1938}, "run_times": ["r²SCAN ground state, with core levels and field gradients, in VASP, 2 runs (173 to 174 atoms): 924 to 1,306 s each on 16 vCPUs (AMD EPYC).", "single points with a core hole in r²SCAN, then LAK, then HSE06, in VASP, 3 runs (173 atoms): 2,186 to 3,739 s each on 16 vCPUs (AMD EPYC, Intel Xeon).", "LAK ground state, with core levels and field gradients, in VASP (173 atoms): 671 s on 16 vCPUs (Intel Xeon).", "HSE06 ground state, with core levels and field gradients, in VASP (173 atoms): 3,493 s on 16 vCPUs (AMD EPYC)."]}